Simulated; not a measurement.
{"formula": "Sr3Au2Sn", "space_group": "P4/mmm", "property": "Bader charges", "method": {"name": "r²SCAN, with Bader's analysis of the density", "program": "our DFT code", "known_error": "In our tests on over 100 crystals, our DFT code's and VASP's mean charges of an element differed by 0.01 e in the median, and by about 0.3 e at most, in perchlorates, where our DFT code's match a calculation with all the electrons."}, "notes": ["A Bader charge is not an oxidation state: in a salt it's usually smaller, and in an alloy it also counts how the atoms share the space.", "Our own script averages the atoms' charges, and gives any maximum of the density on a bond between two like atoms of a non-metal or metalloid to those atoms.", "Electrons between the atoms, as in an electride, count as an atom's unless the density has a maximum there.", "The values leave out spin–orbit coupling."], "structure": {"cell": {"a": 3.836, "c": 11.956}, "sites": [["Sr", "1a", 0, 0, 0], ["Sr", "2g", 0, 0, 0.3196], ["Au", "2h", 0.5, 0.5, 0.1582], ["Sn", "1d", 0.5, 0.5, 0.5]], "relaxed_in": "r²SCAN", "starting_structure": "a calculated one from the Alexandria database"}, "values": {"mean_charges_e": {"Sr": 1.34, "Au": -1.34, "Sn": -1.35}, "mean_basin_volumes_Å3": {"Sr": 20.0, "Au": 36.5, "Sn": 43.0}}, "ground_state": {"method": "r²SCAN", "program": "our DFT code", "energy_above_hull_meV_per_atom": 68, "magnetic_order": "none"}, "run_times": {"this_property": ["Our DFT code, r²SCAN single point with Bader charges (6 atoms, 486 k-points): 17 s on 4 vCPUs (AMD EPYC)."]}}